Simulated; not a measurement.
{"formula": "Pb2PuCl8", "space_group": "C2/m", "property": "magnetic ground state among collinear orders", "method": {"name": "r²SCAN+rVV10", "program": "dft", "known_error": "On compounds of Ce, Yb and the actinides in our tests, it told rightly whether a magnet has a net moment or is an antiferromagnet in 29 of 41, and gave moments to 30 of 43 that have no magnetic order."}, "notes": ["The moments are spins alone, and a site's is that within a sphere whose radius is about 0.4 of its atom's shortest bond.", "A label such as Cl1 counts that element's sites, in the structure's order.", "A partly filled 5f shell has several states in r²SCAN, and a calculation can end in one that is up to 0.1 eV per atom above the lowest, with another gap and another ranking of the magnetic orders.", "The moments on plutonium are the spins alone, without the orbital moment, which opposes the spin and is usually as large or larger. The real moments on plutonium, and their order, may be quite different, or they may vanish."], "caution": "Some of these results are doubtful; see the notes after them.", "values": {"magnetic_order": "ferromagnetic", "kind_of_order_is_decided_in_this_method": false, "net_moment_μB_per_formula_unit": 4.0, "magnetisation_T": 0.15, "site_moments_μB": {"Pu": 3.83, "Cl1": -0.03}, "list_of_orders": [{"order": "spins opposed in none of the Pu–Pu pairs at 6.06 Å and all at 7.61 Å", "energy_meV_per_magnetic_atom": -97}, {"order": "spins opposed in none of the Pu–Pu pairs at 6.06 Å and half at 7.61 Å", "energy_meV_per_magnetic_atom": -0.4}, {"order": "spins opposed in all of the Pu–Pu pairs at 6.06 Å and half at 7.61 Å", "energy_meV_per_magnetic_atom": -0.4}, {"order": "parallel spins", "energy_meV_per_magnetic_atom": 0}]}, "structure": {"cell": {"a": 12.194, "b": 9.103, "c": 6.057, "beta": 108.24}, "sites": [["Pb", "4i", 0.3487, 0, 0.6041], ["Pu", "2a", 0, 0, 0], ["Cl", "4i", 0.1259, 0, 0.7368], ["Cl", "4i", 0.4147, 0, 0.1973], ["Cl", "8j", 0.1496, 0.1926, 0.2467]], "relaxed_in": "r²SCAN+rVV10", "starting_structure": "a calculated one from the Alexandria database"}, "ground_state": {"method": "r²SCAN+rVV10", "program": "dft", "energy_above_hull_meV_per_atom": 49}, "notes_on_the_results": {"notes": ["By their coarse meshes of k-points, the list's energies can be several meV off.", "The magnetic order is undecided, since the lowest states are too close to rank with confidence. One of them has opposed spins and no net moment, and the values are for another.", "This is the lowest state found from ten collinear starts. The list's distances and energies, per Pu, are from rougher runs with fewer k-points, on the structure relaxed from parallel spins. With the full k-points, and relaxed only where that promised a gain, the best other state lies 0.1 meV per Pu higher. The list leaves out further states, from 0.0 up.", "The rougher runs and the final ones disagree by far more than their k-points explain, so they probably reached different fillings of the orbitals. So the differences from parallel spins in the list aren't couplings of the spins, and the order is in doubt.", "r²SCAN puts the filled 5f levels of plutonium too high and the empty ones too low, so the real gap may be much wider than r²SCAN's, as it was by 1.5 to 2 eV in our tests of three dioxides. The ground state leaves out spin–orbit coupling, which may narrow or close its gap.", "Its bands and formation energy have no values with spin–orbit coupling, since the further runs for that didn't find the crystal's gap again, even without the coupling.", "The sizes of their spin moments in μB with the coupling, and in brackets without it, are: Pu 3.65 (3.86), net 3.86 (4.00) per formula unit."]}}